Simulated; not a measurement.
{"formula": "CsIn5S8", "space_group": "C2/m", "property": "elastic stiffness", "method": {"name": "r²SCAN, from the stresses under strains of about 1% with the atoms relaxed, at 0 K", "program": "dft", "known_error": "In our tests of r²SCAN on semiconductors and insulators without moments, the bulk modulus was typically 6% from the measured one (167 crystals), and the shear modulus 4%, mostly too high (57)."}, "notes": ["The constants are the independent ones, in Voigt's notation, with x along a and y in the plane of a and b.", "The remaining notes are on the crystal's structure and ground state.", "The gap in r²SCAN is typically 20 to 30% too narrow, by our tests."], "caution": "Some of these results are doubtful; see the notes after them.", "values": {"bulk_modulus_GPa": null, "shear_modulus_GPa": null, "young_modulus_GPa": null, "poisson_ratio": null, "elastically_stable": null, "elastic_constants_GPa": {"C11": 95.9, "C12": 35.2, "C13": 22.4, "C22": 94.0, "C23": 19.5, "C33": 71.0, "C44": 15.6, "C55": 13.4, "C66": 1.0, "C15": -1.7, "C25": 2.5, "C35": 4.0, "C46": -2.9}, "density_g_per_cm3": 4.68}, "structure": {"cell": {"a": 19.189, "b": 3.889, "c": 9.392, "beta": 102.54}, "sites": [["Cs", "2a", 0, 0, 0], ["In", "2d", 0, 0.5, 0.5], ["In", "4i", 0.151, 0, 0.4343], ["In", "4i", 0.2097, 0, 0.84], ["S", "4i", 0.0819, 0, 0.6376], ["S", "4i", 0.2642, 0, 0.3472], ["S", "4i", 0.3331, 0, 0.0174], ["S", "4i", 0.4215, 0, 0.6942]], "relaxed_in": "r²SCAN", "starting_structure": "a calculated one from the Materials Project"}, "ground_state": {"method": "r²SCAN", "program": "dft", "energy_above_hull_meV_per_atom": 1, "magnetic_order": "none"}, "notes_on_the_results": {"notes": ["Hill's mean would give a bulk modulus of 45.1 GPa and a shear modulus of 10.1 GPa. Those may be far off, and don't count as results, since a strain in the proportions ε₄ = 0.2, ε₆ = 1 costs too little to tell whether the crystal is mechanically stable."]}, "run_times": {"this_property": ["r²SCAN relaxation in a fixed cell for the elastic constants, 9 runs (14 atoms, 60 k-points): from 11 s (3 steps) to 27 s (7 steps) on 16 vCPUs (AMD EPYC), summing to 2.8 min."]}}